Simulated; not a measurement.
{"material": "amorphous Si₇₉Al₂₁ oxynitride with 70% N", "nominal_atomic_percent": {"Al": 8.74, "N": 40.88, "O": 17.52, "Si": 32.87}, "how_its_cells_were_made": "The learned potential PET-MAD-S 1.6 cooled 6 melts of about 100 atoms (starting temperature 3700 to 4300 K) at 81 to 94 K/ps, with its pressure corrected to DFT's, to 45% of their starting temperature, and then to 300 K in a few ps. VASP, in r²SCAN+rVV10 without spin, then relaxed each glass's atoms and volume at 0 K. Springs kept the hot anions from pairing. So fast a quench leaves more disorder than a real glass has, and the composition may really crystallise or unmix.", "cell": "Number 3 of 6. One cell's values scatter about the glass's.", "atoms_in_the_cell": {"Al": 8, "N": 40, "O": 16, "Si": 32}, "structure": {"method": "A learned potential's quench, last relaxed in r²SCAN+rVV10 by our DFT code.", "cubic_cell_side_angstrom": 10.222, "positions_angstrom": {"Al": [[1.04, 4.82, 9.2], [8.88, 4.25, 7.39], [5.88, 8.76, 4.87], [7.59, 1.92, 3.21], [4.55, 2.94, 5.48], [5.77, 8.43, 7.95], [7.87, 0.11, 9.52], [7.9, 3.91, 10.09]], "N": [[4.49, 0.61, 1.2], [7.21, 5.66, 0.1], [3.06, 5.7, 3.77], [9.3, 1.44, 9.46], [1.69, 8.89, 7.67], [7.02, 7.13, 7.58], [2.2, 0.09, 3.06], [5.3, 9.7, 3.35], [5.39, 7.01, 4.68], [6.41, 2.72, 9.69], [4.67, 9.37, 6.69], [1.81, 0.88, 10.15], [5.02, 6.78, 8.97], [1.01, 7.85, 0.09], [0.42, 2.29, 1.9], [3.49, 8.74, 9.75], [8.9, 2.58, 6.75], [8.37, 3.3, 4.1], [7.7, 5.88, 3.24], [0.71, 2.03, 4.75], [1.22, 7.4, 2.81], [3.32, 6.62, 1.15], [7.72, 8.52, 5.29], [5.44, 4.18, 4.36], [9.46, 10.21, 6.85], [2.84, 8.3, 4.95], [9.12, 8.95, 9.22], [0.99, 5.17, 0.92], [6.34, 10.07, 8.54], [1.16, 1.82, 7.57], [5.54, 2.19, 6.91], [8.76, 5.57, 5.8], [9.68, 7.49, 7.03], [2.32, 6.24, 8.73], [0.18, 4.84, 3.46], [6.27, 2.6, 2.19], [8.42, 0.83, 4.4], [3.79, 1.15, 8.7], [7.11, 0.35, 1.06], [4.06, 2.0, 3.84]], "O": [[2.65, 0.55, 5.83], [0.48, 4.85, 7.36], [6.96, 4.53, 7.97], [2.92, 3.18, 6.07], [5.7, 8.18, 0.99], [9.33, 4.26, 9.12], [0.18, 9.18, 4.53], [3.86, 3.88, 1.94], [4.47, 4.31, 8.27], [8.87, 7.4, 1.36], [8.77, 4.32, 1.44], [1.22, 6.35, 5.34], [2.14, 3.48, 9.36], [3.78, 6.16, 6.51], [9.96, 9.94, 1.33], [5.42, 5.82, 2.3]], "Si": [[8.03, 6.01, 1.53], [8.79, 4.91, 4.15], [5.13, 0.68, 7.67], [3.74, 6.77, 4.99], [4.42, 7.51, 0.23], [9.74, 8.51, 0.48], [0.14, 6.1, 6.44], [1.87, 1.98, 6.05], [2.12, 7.92, 9.01], [3.94, 0.54, 3.05], [3.37, 0.19, 10.08], [4.94, 3.22, 3.02], [1.59, 6.75, 1.23], [6.64, 6.06, 8.81], [0.22, 1.08, 0.51], [5.82, 9.63, 1.71], [1.39, 5.98, 3.79], [8.12, 7.23, 6.34], [6.03, 1.71, 0.79], [2.9, 9.28, 6.38], [2.25, 1.99, 8.86], [3.85, 5.47, 2.26], [1.59, 8.78, 3.8], [10.09, 8.93, 7.78], [5.76, 3.29, 8.2], [6.05, 5.71, 3.81], [3.79, 5.78, 8.07], [0.16, 4.1, 1.9], [8.98, 9.7, 5.23], [1.18, 1.49, 3.23], [9.17, 2.22, 5.11], [9.72, 1.48, 7.75]]}}, "density": {"method": "The volume that VASP's r²SCAN+rVV10 gave after the learned potential's quench.", "known_error": "It was 4% from the measured density (root mean square) in 45 oxide glasses and dense films.", "g_per_cm3": 3.0}, "thermal_conductivity": {"method": "Calculated by the harmonic theory of Allen and Feldman, in r²SCAN+rVV10 without spin, by our plane-wave PAW DFT code. That relaxed the cell's atoms again at its volume, to 0.003 eV/Å, and found its force constants by perturbation theory, at 500 eV and Γ. They were interpolated to 4×4×4 wavevectors, with the long-ranged forces of the Born charges. A mode's diffusivity sums its couplings to the others by the heat flux, and we gave that sum's delta function a Gaussian's standard deviation of 1.8 meV, which is four spacings of the lower half of the modes. The modes have Bose–Einstein statistics, and the structure is frozen at every temperature. Anharmonicity, the long free paths of sound waves, any electrons' heat and a film's interfaces are left out.", "known_error": "It usually reads low, and it failed its check on films. For about 55 bulk oxide glasses at room temperature, it gave a median 0.8 of the measured value, and 0.65 to 1.1 for eight in ten. About a quarter of those were measured as diffusivities, which we multiplied by our own heat capacities. For 19 oxide and nitride films the median was 0.8 too, but that range was 0.5 to 1.6, and it predicted the changes between one laboratory's films no better than assuming none. In–Zn and In–Ga–Zn oxides read 0.45 to 0.75, and no oxide of Hf or Zr could be checked. Other temperatures are nearly unchecked, and the cold values can be much lower still, as Si₃N₄'s was at 100 K.", "cautions": ["Some of these results are doubtful; see the notes after them."], "at_300_k_w_per_m_k": 1.32, "along_x_y_and_z_at_300_k_w_per_m_k": [1.23, 1.43, 1.29], "by_temperature_w_per_m_k": {"100 K": 0.485, "150 K": 0.784, "200 K": 1.02, "250 K": 1.19, "300 K": 1.32, "400 K": 1.49, "500 K": 1.6, "600 K": 1.67}, "notes_on_the_results": {"cautions": ["In this cell, halving or doubling the Gaussian changes the value at 100 K by 13%."]}}, "dielectric_response": {"method": "Perturbation theory in r²SCAN+rVV10 by our DFT code, on a shifted 2×2×2 mesh, with the ions' part from the harmonic modes at Γ. One soft mode can dominate that part in a cell.", "known_error": "These weren't themselves checked against measurements. In 356 oxide cells both constants were a median 2% above those of a method in VASP, whose static constant erred by about 25% against measured oxides. That one was 1.6 to 1.8 times too high for five of nine films with much La or Zr, and only 0.4 to 0.6 of the four highest measured constants, those of Nb₂O₅, SrTa₂O₆, LaLuO₃ and a bismuth borate.", "electronic_dielectric_constant": 3.71, "static_dielectric_constant": 8.32, "mean_born_charges_e": {"Al": 2.88, "N": -2.37, "O": -2.0, "Si": 3.24}}, "run_times": ["r²SCAN+rVV10 relaxation, perturbation theory with a field and Allen–Feldman sums in our DFT code (96 atoms): 326 s on 16 vCPUs (AMD EPYC)."]}